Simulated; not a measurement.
{"formula": "La3Cr2CmV2O12", "space_group": "Pmm2", "property": "effective masses", "method": {"name": "r²SCAN+U without spin–orbit coupling or phonons, as the bare bands' conductivity masses, averaged over each edge's carriers at 300 K", "program": "The DFT code and BoltzTraP2 26.3.1"}, "notes": ["A carrier's mass is the harmonic mean over directions.", "The distance to the next band is the least at one k-point, among the states within 0.1 eV of the edge.", "The masses are averaged over magnetic domains.", "The moments are held in their order, which a real crystal may have lost at 300 K. Another order, even of nearly the same energy, can halve or double a heavy mass.", "These masses can depend strongly on the U, and with the same U two codes differed by a quarter in one of our tests. Real carriers in such a crystal may hop as small polarons, which are left out.", "In reality an actinide's 5f bands are much changed by spin–orbit coupling and by correlation, which are left out, so the figures for any edge that is made of them are only a rough guide.", "The remaining notes are on the crystal's structure and ground state.", "Nearly all the compounds of Cm from which the hull is built are copies of like elements' compounds, so a missing competing phase is likelier than usual.", "In our tests on oxides, the gap in r²SCAN with a U missed measured ones by 0.5 eV on average, and was about as often too wide as too narrow.", "r²SCAN+U can choose the wrong magnetic order, or give one to a crystal that really has none."], "caution": "Some of these results are doubtful; see the notes after them.", "structure": {"cell": {"a": 3.938, "b": 7.709, "c": 7.783}, "sites": [["La", "1a", 0, 0, 0], ["La", "1a", 0, 0, 0.4984], ["La", "1b", 0, 0.5, 0.5069], ["Cr", "2h", 0.5, 0.2508, 0.2517], ["Cm", "1b", 0, 0.5, 0.0236], ["V", "2h", 0.5, 0.2523, 0.7544], ["O", "1c", 0.5, 0, 0.2005], ["O", "1c", 0.5, 0, 0.8012], ["O", "1d", 0.5, 0.5, 0.3025], ["O", "1d", 0.5, 0.5, 0.6992], ["O", "2g", 0, 0.2549, 0.2483], ["O", "2g", 0, 0.2499, 0.7535], ["O", "2h", 0.5, 0.1998, 0.4991], ["O", "2h", 0.5, 0.3063, 0.0059]], "relaxed_in": "r²SCAN+U (U = 1 eV on Cr and 1 eV on V)", "starting_structure": "a guess, made by putting other elements into another crystal's structure, with its cell estimated from like compounds, by learned potentials and a fit to DFT's volumes"}, "values": {"electron_mass_mₑ": 2.4, "electron_masses_by_direction_mₑ": {"along a": 1.4, "along b": 2.0, "along c": 23}, "electron_density_of_states_mass_mₑ": 2.9, "effective_density_of_conduction_states_at_300_K_per_cm3": 1.3e+20, "distance_to_the_next_conduction_band_of_its_spin_eV": 0.26, "hole_mass_mₑ": 6.7, "hole_masses_by_direction_mₑ": {"along a": 4.7, "along b": 5.7, "along c": 18}, "hole_density_of_states_mass_mₑ": 5.7, "effective_density_of_valence_states_at_300_K_per_cm3": 3.4e+20, "distance_to_the_next_valence_band_of_its_spin_eV": 0.07}, "ground_state": {"method": "r²SCAN+U", "program": "dft", "energy_above_hull_meV_per_atom": 44, "magnetic_order": "antiferromagnetic"}, "notes_on_the_results": {"notes": ["The gap of these bands, 1.05 eV, is well under HSE06's, 2.44, so their edges may be other states than the real ones, or have other shapes.", "The magnetic cell is twice as large as the crystal's primitive cell. That folds the bands, so the next band can be the same one, brought from another wavevector.", "The remaining notes are on the crystal's structure and ground state.", "The crystal's relaxation moved far from the starting structure."], "on_the_method": {"known_error": "We have no test on magnets or on bands as narrow as its holes', whose masses depend strongly on the functional and the U, and whose real carriers often hop as small polarons."}}, "run_times": {"this_property": ["r²SCAN+U single point with band energies, 5 runs (40 atoms, 96 k-points, spin-polarised): from 6.5 min (bands at 40 k-points) to 23 min (bands at 320 k-points) on 16 vCPUs (Intel Xeon), summing to 82 min.", "BoltzTraP2, band interpolation and Boltzmann transport (40 atoms, 12 bands, 520 irreducible k-points): 7 s on 4 vCPUs (AMD EPYC).", "Together these used 22 vCPU-hours."]}}